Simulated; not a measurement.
{"formula": "KNpTaO6", "space_group": "Imma", "property": "band gap", "method": {"name": "HSE06, without phonons or spin–orbit coupling", "program": "dft", "known_error": "We have no test on such magnets, and in our tests on four magnetic dioxides of actinides HSE06 missed the measured gap by 0.3 eV on average."}, "notes": ["Whether the gap is direct is judged in the zone of the magnetic cell, which is twice as large as the crystal's primitive cell and folds its bands.", "Spin–orbit coupling, which is left out, splits a partly filled f shell, and may change this gap markedly.", "The remaining notes are on the crystal's structure and ground state.", "A partly filled 5f shell has several states in r²SCAN, and a calculation can end in one that is up to 0.1 eV per atom above the lowest, with another gap and another ranking of the magnetic orders.", "The ground state's moments on neptunium are the spins alone, without the orbital moments that spin–orbit coupling brings. The real moments on neptunium, and their order, may be quite different, or they may vanish.", "r²SCAN puts the filled 5f levels of neptunium too high and the empty ones too low, so the real gap may be much wider than r²SCAN's, as it was by 1.5 to 2 eV in our tests of three dioxides.", "r²SCAN can choose the wrong magnetic order, or give one to a crystal that really has none."], "caution": "The crystal's structure or ground state is in some doubt; see the notes after the results.", "values": {"band_gap_eV": 3.45, "gap_type": "direct", "least_direct_gap_eV": 3.45, "band_gap_with_spin_orbit_eV": null}, "structure": {"cell": {"a": 7.403, "b": 7.774, "c": 10.662}, "sites": [["K", "4e", 0, 0.25, 0.5778], ["Np", "4a", 0, 0, 0], ["Ta", "4c", 0.25, 0.25, 0.25], ["O", "4e", 0, 0.25, 0.3075], ["O", "4e", 0, 0.25, 0.9273], ["O", "16j", 0.1975, 0.0679, 0.1239]], "relaxed_in": "r²SCAN", "starting_structure": "a calculated one from the Alexandria database"}, "ground_state": {"method": "r²SCAN", "program": "dft", "energy_above_hull_meV_per_atom": 61, "band_gap_eV": 1.92, "band_gap_with_spin_orbit_eV": 1.59, "magnetic_order": "antiferromagnetic"}, "notes_on_the_results": {"notes": ["HSE06 with spin–orbit coupling isn't set up here for magnets. The change that the coupling makes in r²SCAN would leave a gap of 3.12 eV, but what it does to this partly filled shell there needn't hold in HSE06.", "The remaining notes are on the crystal's structure and ground state.", "The ground state's band edges weren't searched for again with spin–orbit coupling, so its gap with that may be too wide."]}, "run_times": {"this_property": ["HSE06 single point with band energies, 2 runs (36 atoms, 18 k-points, bands at 6 k-points, spin-polarised): 5.1 to 12 min each on 32 vCPUs.", "PBEsol+U single point, 2 runs (36 atoms, 4 k-points, spin-polarised): 35 to 41 s each on 4 vCPUs (Intel Xeon).", "PBEsol+U search for the lowest filling of the orbitals (36 atoms, 4 k-points, spin-polarised, light settings): 2.3 min on 4 vCPUs (Intel Xeon).", "Together these used 9.6 vCPU-hours."]}}